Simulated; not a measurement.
{"formula": "In3Ga3Sn", "space_group": "P6_3/m", "property": "electric field gradients and quadrupole couplings", "method": {"name": "r²SCAN", "program": "dft", "known_error": "In our tests on 74 crystals, 83 quadrupole couplings of various elements lay typically 10% from the measured ones, and within 25% four times in five, though small ones can be far off."}, "notes": ["Spin–orbit coupling is left out, which can move the gradients at and beside In and Sn. In our tests it moved some heavy elements' by next to nothing, and Bi's in Bi₂Se₃ by over half.", "The remaining notes are on the crystal's structure and ground state.", "r²SCAN puts grey tin, the reference for Sn, about 0.1 eV per atom too far below white tin, the metal (against the real difference in Mehl et al., arXiv:2010.07168). So a metal's formation energy can be about 0.1 eV too high for each Sn atom, as our fit to measured intermetallics also finds, with a wide scatter. That changes its energy above the hull only where elemental Sn is a competing phase."], "caution": "Some of these results are doubtful; see the notes after them.", "structure": {"cell": {"a": 8.468, "c": 5.243}, "sites": [["In", "6h", 0.4496, 0.0904, 0.25], ["Ga", "6h", 0.0435, 0.8329, 0.25], ["Sn", "2c", "1/3", "2/3", 0.25]], "relaxed_in": "r²SCAN", "starting_structure": "a calculated one from the Alexandria database"}, "values": {"sites": null}, "ground_state": {"method": "r²SCAN", "program": "dft", "energy_above_hull_meV_per_atom": 136, "magnetic_order": "none"}, "notes_on_the_results": {"notes": ["The gradients are for atoms at rest. Vzz is the tensor's principal value of largest size, in 10²¹ V/m², and η its asymmetry. C_Q is the size of eQVzz/h, for ⁶⁹Ga, which has spin 3/2 and Q = +171 mb (Stone, IAEA, INDC(NDS)-0833, 2021). None is given as a value, since a gradient at Ga didn't settle.", "The gradient at Ga didn't settle, since its Vzz of about +1.73 changes by 0.68 on a coarser mesh of k-points.", "Vzz at other sites: In −1.81, Sn −0.26. Vzz at Sn is unsure, since it changes much with the k-points.", "At another element's site that isn't called unsure, a coarser mesh of k-points may change the gradient by up to a quarter, or by 0.04 × 10²¹ V/m² where it is small.", "The remaining notes are on the crystal's structure and ground state.", "Started from a learned potential's guess instead, DFT relaxes the crystal into another form, with space group P6_3/m and 23.78 Å³ per atom, which is 20 meV per atom lower, and which the energy above the hull doesn't count."]}, "run_times": {"this_property": ["r²SCAN single point with electric field gradients, 2 runs (14 atoms): 13 s (360 k-points) and 17 s (768 k-points) on 16 vCPUs (Intel Xeon)."]}}